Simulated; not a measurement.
{"formula": "CsMgUF6", "space_group": "Imma", "property": "electric field gradients and quadrupole couplings", "method": {"name": "r²SCAN+U (U = 1 eV on uranium)", "program": "dft", "known_error": "In our tests on 74 crystals, none a known magnet or with a U, 83 quadrupole couplings lay typically 10% from the measured ones, but small ones can be far off, and in four salts with nearly degenerate d orbitals Fe's Mössbauer splittings were mostly 1.6 to 3 times too large."}, "notes": ["The gradients are for atoms at rest. Vzz is the tensor's principal value of largest size. A coupling is the size of eQVzz/h, for the isotope's tabulated quadrupole moment Q (Stone, IAEA, INDC(NDS)-0833, 2021). A site's number counts its element's sites in the structure's order.", "Spin–orbit coupling is left out, which can move the gradients at and beside U. In our tests it moved some heavy elements' by next to nothing, and Bi's in Bi₂Se₃ by over half.", "The gradients are those of the magnetic state, whose order, uneven filling of the orbitals or slight distortion can give a site a gradient or an asymmetry that the structure's symmetry forbids. Where it makes a site's atoms differ, the largest is given. An NQR line leaves out the hyperfine field of that order, which would split it.", "The remaining notes are on the crystal's structure and ground state.", "The ground state's moments on uranium are the spins alone, without the orbital moments that spin–orbit coupling brings. The real moments on uranium, and their order, may be quite different, or they may vanish.", "In our tests on UO₂, CeO₂ and CeF₃, the gap in r²SCAN+U was about 1 to 3 eV too narrow (against the measured gaps in Chen and Kaltsoyannis, J. Phys. Chem. C 126, 11426, 2022; Lukens et al., Chemical Science, 2023; and Itoh et al., Journal of Luminescence, 2009).", "With spin–orbit coupling a gap in r²SCAN+U is usually too narrow, so it needn't be nearer the real one than the gap without.", "r²SCAN+U can choose the wrong magnetic order, or give one to a crystal that really has none."], "caution": "Some of these results are doubtful; see the notes after them.", "values": {"sites": {"Cs": {"Vzz_1e21_V_per_m2": 6.16, "asymmetry": 0.86, "isotope": "133Cs", "quadrupole_coupling_size_MHz": 0.511, "highest_NQR_line_MHz": 0.101}, "Mg": {"Vzz_1e21_V_per_m2": 1.44, "asymmetry": 0.31, "Vzz_axis": "at 50° to its shortest bond (to F)", "isotope": "25Mg", "quadrupole_coupling_size_MHz": 6.94, "highest_NQR_line_MHz": 2.04}, "U": {"Vzz_1e21_V_per_m2": null}, "F1": {"Vzz_1e21_V_per_m2": 1.47, "asymmetry": 0.56}, "F2": {"Vzz_1e21_V_per_m2": 2.0, "asymmetry": 0.66}, "F3": {"Vzz_1e21_V_per_m2": 3.25, "asymmetry": 0.36}}}, "structure": {"cell": {"a": 8.09, "b": 7.445, "c": 10.295}, "sites": [["Cs", "4e", 0, 0.25, 0.6618], ["Mg", "4a", 0, 0, 0], ["U", "4c", 0.25, 0.25, 0.25], ["F", "4e", 0, 0.25, 0.3666], ["F", "4e", 0, 0.25, 1.0664], ["F", "16j", 0.1774, -0.0168, 0.1329]], "relaxed_in": "r²SCAN+U (U = 1 eV on uranium)", "starting_structure": "a calculated one from the Alexandria database"}, "ground_state": {"method": "r²SCAN+U", "program": "dft", "energy_above_hull_meV_per_atom": 57, "magnetic_order": "antiferromagnetic"}, "notes_on_the_results": {"notes": ["In 10²¹ V/m², Vzz comes out as −31.7 (asymmetry 0.65) at U. That isn't given as a value, since the f shell may be partly filled, and this calculation can't be relied on for which of its orbitals are filled.", "Where the asymmetry is near 1, Vzz's sign and axis say little.", "The remaining notes are on the crystal's structure and ground state.", "The crystal's relaxation moved far from the starting structure.", "The electrons with a U may settle in several states, and this is the lowest that a search found in this cell.", "The ground state's band edges weren't searched for again with spin–orbit coupling, so its gap with that may be too wide."]}, "run_times": {"this_property": ["r²SCAN+U single point with electric field gradients (36 atoms, 64 k-points, spin-polarised): 30 s on 16 vCPUs (AMD EPYC)."]}}